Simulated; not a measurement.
{"formula": "Ba8AsN4", "space_group": "C2/m", "property": "Bader charges", "method": {"name": "r²SCAN+rVV10, with Bader's analysis of the density", "program": "our DFT code", "known_error": "In our tests on over 100 crystals, our DFT code's and VASP's mean charges of an element differed by 0.01 e in the median, and by about 0.3 e at most, in perchlorates, where our DFT code's match a calculation with all the electrons."}, "notes": ["Sites are numbered by element in the order of the structure's list, and are given only where an element's atoms differ by 0.05 e or more.", "A Bader charge is not an oxidation state: in a salt it's usually smaller, and in an alloy it also counts how the atoms share the space.", "Our own script averages the atoms' charges, and gives any maximum of the density on a bond between two like atoms of a non-metal or metalloid to those atoms."], "caution": "Some of these results are doubtful; see the notes after them.", "values": {"mean_charges_e": null}, "structure": {"cell": {"a": 13.962, "b": 7.911, "c": 10.089, "beta": 129.91}, "sites": [["Ba", "4i", 0.0034, 0, 0.3232], ["Ba", "4i", 0.4889, 0, 0.3027], ["Ba", "8j", 0.2396, 0.2394, 0.304], ["As", "2a", 0, 0, 0], ["N", "4h", 0, 0.2676, 0.5], ["N", "4i", 0.2641, 0, 0.5212]], "relaxed_in": "r²SCAN+rVV10", "starting_structure": "a calculated one from the Alexandria database"}, "ground_state": {"method": "r²SCAN+rVV10", "program": "our DFT code", "energy_above_hull_meV_per_atom": 60, "magnetic_order": "ferromagnetic", "kind_of_order_is_decided_in_this_method": false}, "notes_on_the_results": {"notes": ["A run for this analysis departs from the ground state's: a moment differs by 1.63 μB. So one of the two isn't converged, or they are in different states. For that reason its figures, which follow, don't count as the crystal's values.", "Bader charges, in e, as each element's mean: Ba +1.15, As −1.99 and N −1.80.", "Where an element's atoms differ, their charges by site are: Ba1 +1.16, Ba2 +1.09 and Ba3 +1.17.", "The atoms' regions have mean volumes, in Å³, of: Ba 35.9, As 60.0 and N 20.0.", "The remaining notes are on the crystal's structure and ground state.", "The magnetic order is undecided, since no order with opposed spins was tried. DFT often gives a metal weak moments that the real one lacks, so this one's may not be real."]}, "run_times": {"this_property": ["Our DFT code, r²SCAN+rVV10 single point with Bader charges (13 atoms, 245 k-points, spin-polarised): 8.1 min on 16 vCPUs (AMD EPYC)."]}}